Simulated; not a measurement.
{"formula": "HfZrC", "space_group": "P3m1", "property": "relaxed structure and formation energy", "method": {"name": "r²SCAN", "program": "dft", "known_error": "On alloys and other crystals with few anions or none in our tests, it missed measured formation enthalpies by 0.05 eV per atom and volumes by 1.5% on average. Its competing phases and elements may have used any of our builds. Put on one zero, their energies agreed within 0.13 meV per atom in nine of ten, but about one magnetic run in fifty ended in another state."}, "notes": ["A learned potential took the relaxation's first steps, and DFT finished it. No distortion of lower symmetry was looked for, except any that an order of spins or orbitals brings, so the crystal may be unstable against one.", "The values with spin–orbit coupling rest on a further run, with no atom moved. All the others leave it out.", "The hull is built from a list of measured and predicted phases of these elements, in the same method. Most of those were relaxed by a learned potential and then loosely by DFT, which in a few left the potential's cell as it was.", "In our tests the cohesive energies of 22 transition metals missed by 0.4 eV per atom on average, and a compound carries its elements' errors in proportion.", "The states at the Fermi level are averaged over about 0.1 eV.", "The formation energy is relative to hcp Hf, ω-Zr (lower in r²SCAN than its usual form) and graphite.", "Our list of phases has no other structure of this formula, so none was compared."], "values": {"formation_energy_eV_per_atom": -0.705, "energy_above_hull_meV_per_atom": 59, "cohesive_energy_eV_per_atom": 7.26, "band_gap_eV": 0.0, "states_at_fermi_level_per_eV_per_atom": 0.53, "unenhanced_sommerfeld_coefficient_mJ_per_K2_per_mol_of_atoms": 1.24, "density_g_per_cm3": 9.2, "volume_Å3_per_atom": 16.96, "magnetic_order": "none", "formation_energy_with_spin_orbit_eV_per_atom": -0.707, "band_gap_with_spin_orbit_eV": 0.0, "states_at_fermi_level_with_spin_orbit_per_eV_per_atom": 0.55, "dimensions_of_bonding": 3, "is_polar": true, "nearest_neighbours_Å": {"Hf–C": 2.27, "Zr–C": 2.3}, "neighbours": {"Hf": "3 C at 2.27 Å, 6 Zr (3 at 3.17 and 3 at 3.43 Å) and 6 Hf at 3.30 Å", "Zr": "3 C at 2.30 Å, 6 Hf (3 at 3.17 and 3 at 3.43 Å) and 6 Zr at 3.30 Å", "C": "3 Hf at 2.27 Å and 3 Zr at 2.30 Å [CHf₃Zr₃ octahedron]"}, "lowest_mixture_of_other_formulas": [{"formula": "Hf3C2", "space_group": "Fddd", "share_of_atoms": 0.5, "formation_energy_eV_per_atom": -0.929, "structure_is_from": "Alexandria"}, {"formula": "Zr2C", "space_group": "Fd-3m", "share_of_atoms": 0.4, "formation_energy_eV_per_atom": -0.741, "structure_is_by_analogy": true}, {"formula": "HfZr2", "space_group": "P6/mmm", "share_of_atoms": 0.1, "formation_energy_eV_per_atom": -0.03, "structure_is_from": "OQMD"}], "energy_above_that_mixture_meV_per_atom": 59}, "structure": {"cell": {"a": 3.304, "c": 5.38}, "sites": [["Hf", "1a", 0, 0, 0], ["Zr", "1b", "1/3", "2/3", 0.4696], ["C", "1c", "2/3", "1/3", 0.2291]], "relaxed_in": "r²SCAN", "before_relaxation": {"source": "a calculated one from the Alexandria database", "space_group": "P3m1", "cell": {"a": 3.309, "c": 5.395}, "sites": [["Hf", "1a", 0, 0, 0], ["Zr", "1b", "1/3", "2/3", 0.47], ["C", "1c", "2/3", "1/3", 0.2279]]}}, "notes_on_the_results": {"notes": ["Through its 3 C, Hf shares edges with 3 Zr, and corners with 6 Hf (Hf–C–Hf 93°) and 3 Zr. Through its 3 C, Zr shares edges with 3 Hf, and corners with 3 Hf and 6 Zr (Zr–C–Zr 92°).", "No lower state came from starting with parallel or opposed spins."]}, "run_times": {"relaxation_and_ground_state": ["The learned potential PET-MAD, first guess at the structure, which DFT may not use (3 atoms): 11 s on 4 vCPUs (AMD EPYC).", "r²SCAN single point, 9 runs: from 8 s (3 atoms, 756 k-points, light settings) to 42 s (6 atoms, 378 k-points, spin-polarised, light settings) on 4 vCPUs (AMD EPYC), summing to 2.5 min.", "r²SCAN single point (6 atoms, 576 k-points, spin-polarised, light settings): 15 s on 16 vCPUs (AMD EPYC).", "r²SCAN relaxation (3 atoms, 847 k-points, 7 steps): 18 s on 4 vCPUs (AMD EPYC).", "r²SCAN relaxation (3 atoms, 5,200 k-points, 4 steps): 14 s on 16 vCPUs (AMD EPYC).", "r²SCAN single point with band energies (3 atoms, 1,125 k-points, bands at 429 k-points): 16 s on 4 vCPUs (AMD EPYC).", "r²SCAN single point with density of states (3 atoms, 3,179 k-points): 30 s on 4 vCPUs (AMD EPYC).", "r²SCAN+SOC single point with density of states (3 atoms, 3,179 k-points): 17 s on 16 vCPUs (AMD EPYC).", "Together these used 27 vCPU-minutes."]}}